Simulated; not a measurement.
{"title": "Later ligand exchange, on hydroxylated bixbyite In₂O₃(111), with 3.4 bridging OH per nm²: first GaEt₃ binds at O–H and loses Et as C₂H₆; and in this step the grafted group loses Et as C₂H₆ to another O–H", "sort": "later ligand exchange", "process": "Steps of this sort occur in a precursor's half-cycle of atomic layer deposition. These molecules and this surface are one of many combinations that were calculated for comparison, and need not be a working process.", "equation": "O–H* + O–GaEt₂* → (O)₂GaEt* + C₂H₆", "notation": "A star marks what is bound to the surface. The atoms before a grafted atom count the surface's hydrogens that its ligands have taken, and it may be bonded to more. Et is ethyl.", "surface": "hydroxylated bixbyite In₂O₃(111), with 3.4 bridging OH per nm², carrying the product of O–H* + GaEt₃ → O–GaEt₂* + C₂H₆. Its Ga atom is bonded to one O and one OH of the face's own", "molecules": ["GaEt₃, triethylgallium (TEGa)", "C₂H₆, ethane"], "series": [{"series": "on several surfaces: first GaEt₃ binds at X–H and loses Et as C₂H₆; and in this step the grafted group loses Et as C₂H₆ to another X–H", "what_changes": "the surface", "here": "hydroxylated bixbyite In₂O₃(111), with 3.4 bridging OH per nm²"}, {"series": "on hydroxylated bixbyite In₂O₃(111), with 3.4 bridging OH per nm²: first MEt₃ binds at O–H and loses Et as C₂H₆; and in this step the grafted group loses Et as C₂H₆ to another O–H", "what_changes": "the central atom M", "here": "Ga"}, {"series": "on hydroxylated bixbyite In₂O₃(111), with 3.4 bridging OH per nm²: first GaL₃ binds at O–H and loses L as HL; and in this step the grafted group loses L as HL to another O–H", "what_changes": "the ligand L", "here": "Et"}, {"series": "on hydroxylated bixbyite In₂O₃(111), with 3.4 bridging OH per nm²: GaEt₃ loses one Et after another, the first as it arrives from the gas", "what_changes": "the number of ligands already lost", "here": 1}], "method": {"slab": "The slab was cut from the bulk crystal, with 3 trilayers, of which the lowest is held. Water was split on it, at places that were sought with the learned potential PET-MAD and ranked in r²SCAN+rVV10. Its back has the same ending, which is held too. The cell has r²SCAN+rVV10's own lattice constants. For this record DFT relaxed all but the 49 held atoms of the slab's 152 (GaIn₄₈C₄H₂₁O₇₈), in a periodic cell of 14.32 by 14.32 Å at 120° (1.78 nm²) that is 27.5 Å high.", "dft": "Plane-wave PAW DFT in our DFT code, with a cutoff of 540 eV (around which the plane waves fade out), the Γ point alone, Gaussian smearing of 0.01 eV and a dipole correction. Each gas is one molecule in a box, at the same cutoff. Structures were converged on r²SCAN+rVV10's own forces, to 0.03 eV/Å unless a doubt says otherwise, by our optimiser, in which a learned potential only chooses the next point. Each energy is then a single point with a search for lower electronic states, magnetic ones included. The values in HSE06-D3(BJ), rev-vdW-DF2 and RPBE are such single points on r²SCAN+rVV10's structures, and not those methods' own minima or saddles. RPBE has no dispersion term, so can put a state that dispersion binds, as it does a large adsorbed molecule, far too high.", "search": "Paths were searched with the potential PET-MAD (PET-MAD-S 1.6, learned from r²SCAN without spin), with D3(BJ) added. From 16 choices of reacting atoms it relaxed 288 poses with the bonds half made, tried to climb from 36 of them to saddles, and drove the bonds from 20 other starts, and found 37 paths, repeats included. The choices were of these sorts: at an OH bonded to one Ga and one In, with that group's own hydrogen; at an OH bonded to three In, with that group's own hydrogen; at an OH bonded to three In, with the proton of a neighbour, an OH bonded to three In; at an O atom bonded to three In, with the proton of a neighbour, an OH bonded to three In. A second learned potential made 192 further searches for saddles. 7 of the lowest paths were then tried in DFT. The record gives one that runs downhill from the gas if there is one, and otherwise the lowest, preferring those without side reactions. Each saddle has a negative curvature in DFT, and was followed down on both sides. A lower path, or another reaction altogether, may exist.", "zero_point_terms": "They are harmonic, from the vibrations of 15 atoms at and around the reacting bonds, with all the others held. Each is for r²SCAN+rVV10's own states, and needn't suit a method whose value is between others.", "warnings": "The optimiser's points go through the program's interface for dynamics, which can warn of a trajectory's energy whenever the search jumps to an unrelated structure. A real change of electronic state at a given structure shows against its single point, and is then listed as a doubt."}, "known_errors": ["This sort of step missed our check against measurements. Against 4 measured apparent activation energies, of silanes with silica's OH and of water with Al–CH₃, with zero-point terms added, r²SCAN+rVV10 was off by 0.27 eV on average (31% of their mean size), and too low in 2. On the same structures the error was 0.26 eV (30%) in HSE06-D3(BJ), 0.28 eV (33%) in rev-vdW-DF2, 0.48 eV (56%) in RPBE. Of 5 differences over 0.3 eV between those cases, r²SCAN+rVV10 had the right sign in 3, and was off by 0.45 eV (55%) on average. One reference was measured in supercritical CO₂, and one is our slope through two measured rates. No barrier of a metal precursor, or on a nitride, was checked. As a rough test of energies, one molecule's ligand exchanges in r²SCAN+rVV10 released this share of a whole cycle's measured heat, which includes the film's condensation: 72% for Al₂O₃.", "In 97 random steps of this kind, searched with one potential, a second search with twice the tries found a path more than 0.1 eV lower, or one with no barrier, in 16, where barriers averaged 0.9 eV. Three slower ones hadn't ended, and neither search can find a mechanism that wasn't among its routes.", "On our structures, mostly of non-metals, VASP's single points repeated 133 of r²SCAN+rVV10's barriers to 0.008 eV on average (1% of their mean size), and 159 reaction energies to 0.012 eV (1%). A finer k-mesh moved such values by under 0.01 eV on average (under 1%), and by 0.17 eV at most.", "Energies are electronic ones, extrapolated to no smearing, with no zero-point, thermal or entropy terms and no spin–orbit coupling. They hold for this slab and coverage, and the slab's size wasn't varied for this case."], "doubts": ["Some of these results are doubtful; see the notes after them."], "reacting_bonds": {"site_and_mechanism": "at an OH bonded to one Ga and one In, with that group's own hydrogen", "bonds_to_form": ["H137–C140"], "bonds_to_break": ["O130–H137", "Ga138–C140"]}, "outcome": "One saddle was found on the path.", "values": [{"quantity": "barrier", "definition": "The energy of the saddle less that of the surface before the step.", "eV": null}, {"quantity": "reverse barrier", "definition": "The energy of the saddle less that of the path's end.", "eV": null}, {"quantity": "reaction energy", "definition": "The energy of the products apart less that of the surface before the step. It's negative where the step releases energy. The surface after was relaxed from this path's end, and may not be in its lowest form.", "eV": {"r²SCAN+rVV10": 0.82, "HSE06-D3(BJ)": 0.91, "rev-vdW-DF2": 0.58, "RPBE": -0.07}, "agreement": "The slab's 3 methods with dispersion agree on the sign, and span 0.33 eV, or 40% of r²SCAN+rVV10's value. RPBE, without dispersion, has the opposite sign to r²SCAN+rVV10.", "zero_point_term_to_add_eV": {"r²SCAN+rVV10": -0.05}}, {"quantity": "reaction energy to the lowest product found", "definition": "The same equation's energy, to the lowest product of a separate search over sites and conformers, which a learned potential proposed and DFT relaxed. No path to that product was calculated. This case's series take this value. Its route or site, before it relaxed: with the Ga set on three O of the face's, in a search over the places beside its anchor. In it O129 is bonded to Ga138, In116 and In108; O130 is bonded to H137, In115 and In109; Ga138 is bonded to O129, O128, C147 and O125.", "eV": {"r²SCAN+rVV10": 0.45, "HSE06-D3(BJ)": 0.6, "rev-vdW-DF2": 0.25, "RPBE": -0.42}, "agreement": "The slab's 3 methods with dispersion agree on the sign, and span 0.35 eV, or 78% of r²SCAN+rVV10's value. RPBE, without dispersion, has the opposite sign to r²SCAN+rVV10."}, {"quantity": "reaction energy before anything leaves", "definition": "The energy of the path's end less that of the surface before the step.", "eV": {"r²SCAN+rVV10": 0.48, "HSE06-D3(BJ)": 0.56, "rev-vdW-DF2": 0.33, "RPBE": 0.09}, "agreement": "The slab's 3 methods with dispersion agree on the sign, and span 0.23 eV, or 48% of r²SCAN+rVV10's value. RPBE, without dispersion, has the same sign as r²SCAN+rVV10.", "zero_point_term_to_add_eV": {"r²SCAN+rVV10": -0.01}}, {"quantity": "desorption energy of what leaves", "definition": "The energy of the products apart less that of the path's end. It includes the surface's relaxation afterwards, and no barrier to it was searched for.", "eV": {"r²SCAN+rVV10": 0.34, "HSE06-D3(BJ)": 0.35, "rev-vdW-DF2": 0.26, "RPBE": -0.16}, "agreement": "The slab's 3 methods with dispersion agree on the sign, and span 0.09 eV, or 26% of r²SCAN+rVV10's value. RPBE, without dispersion, has the opposite sign to r²SCAN+rVV10.", "zero_point_term_to_add_eV": {"r²SCAN+rVV10": -0.03}}], "notes": ["No rate is given, since the barrier or the vibrations that were calculated don't support one."], "states": {"about": "All of these are r²SCAN+rVV10's, unless a key names another method. An atom's number is its place in the cell, and a bonded neighbour is any atom within about 1.3 times the sum of the covalent radii, which at a saddle can be a mere contact. Energies count from the surface before the step, with any arriving gas far away. An imaginary wavenumber is from DFT's curvature along a direction that the optimiser's model gave, so its size is a lower limit. Stiff vibrations are the harmonic ones above 1300 cm⁻¹, of the atoms around the reacting bonds alone. A slab's gap and edges are those of the whole thin slab at its k-points, surface states and underside included, so they aren't the material's own. Where a molecule has no bound empty level, its LUMO is a state of its box. The dipole is the whole cell's, and is positive where its positive end is on top.", "in_order": [{"state": "the surface before the step", "is": "a minimum", "energy_eV": 0.0, "lengths_Å": {"H137–C140": 3.11, "O130–H137": 0.96, "Ga138–C140": 1.99}, "bonded_neighbours_Å": {"O130": "H137 0.96, Ga138 1.97, In115 2.18", "H137": "O130 0.96", "Ga138": "O128 1.93, O130 1.97, C147 1.97, C140 1.99", "C140": "H145 1.09, H144 1.10, C139 1.53, Ga138 1.99"}, "bader_charges_e": {"O130": -1.25, "H137": 0.57, "Ga138": 1.51, "C140": -0.34}, "gap_eV": {"r²SCAN+rVV10": 1.36, "HSE06-D3(BJ)": 2.19}, "band_edges_from_the_vacuum_eV": {"r²SCAN+rVV10": {"highest_filled": -5.7, "lowest_empty": -4.34}, "HSE06-D3(BJ)": {"highest_filled": -6.25, "lowest_empty": -4.06}}, "dipole_e_Å": -0.35}, {"state": "the path's start", "is": "a minimum", "energy_eV": 0.01, "lengths_Å": {"H137–C140": 3.07, "O130–H137": 0.96, "Ga138–C140": 1.98}}, {"state": "the saddle", "is": "a saddle", "energy_eV": 1.79, "lengths_Å": {"H137–C140": 1.41, "O130–H137": 1.3, "Ga138–C140": 2.27}, "angles_deg": {"O130–H137–C140": 161, "Ga138–C140–H137": 53}, "imaginary_wavenumber_per_cm": 1460, "bonded_neighbours_Å": {"O130": "Ga138 1.88, In115 2.11", "H137": "Ga138 1.80", "Ga138": "H137 1.80, O128 1.86, O130 1.88, C147 1.94, C140 2.27", "C140": "H144 1.10, H145 1.10, C139 1.53, Ga138 2.27"}, "bader_charges_e": {"O130": -1.25, "H137": 0.4, "Ga138": 1.59, "C140": -0.39}, "gap_eV": {"r²SCAN+rVV10": 1.1, "HSE06-D3(BJ)": 1.95}, "dipole_e_Å": -0.26}, {"state": "the path's end", "is": "a minimum", "energy_eV": 0.48, "lengths_Å": {"H137–C140": 1.09, "O130–H137": 3.19, "Ga138–C140": 3.27}, "bonded_neighbours_Å": {"O130": "Ga138 1.75, In115 2.10", "H137": "C140 1.09", "Ga138": "O130 1.75, O128 1.87, C147 1.94", "C140": "H137 1.09, H144 1.09, H145 1.10, C139 1.52"}, "bader_charges_e": {"O130": -1.24, "H137": 0.04, "Ga138": 1.56, "C140": 0.01}, "gap_eV": {"r²SCAN+rVV10": 1.76, "HSE06-D3(BJ)": 2.73}, "dipole_e_Å": -0.14}, {"state": "the surface after the step", "is": "a minimum", "stiff_vibrations_per_cm": [1445, 3035, 3079], "bonded_neighbours_Å": {"O130": "Ga138 1.75, In115 2.10", "Ga138": "O130 1.75, O128 1.87, C147 1.94"}, "bader_charges_e": {"O130": -1.25, "Ga138": 1.54}, "gap_eV": {"r²SCAN+rVV10": 1.75, "HSE06-D3(BJ)": 2.72}, "band_edges_from_the_vacuum_eV": {"r²SCAN+rVV10": {"highest_filled": -5.92, "lowest_empty": -4.16}, "HSE06-D3(BJ)": {"highest_filled": -6.6, "lowest_empty": -3.87}}, "dipole_e_Å": -0.17}, {"state": "the leaving gas", "is": "a molecule of C₂H₆", "lengths_Å": {"H137–C140": 1.09}, "bonded_neighbours_Å": {"H137": "C140 1.09", "C140": "H145 1.09, H144 1.09, H137 1.09, C139 1.52"}, "bader_charges_e": {"H137": -0.02, "C140": 0.06}, "homo_lumo_gap_eV": {"r²SCAN+rVV10": 8.37, "HSE06-D3(BJ)": 8.77}}]}, "structures": {"about": "Positions in Å of the reacting groups and the atoms that hold them, with the vacuum along +z. The slab is periodic in its plane, so two bonded atoms may be printed a cell apart. The minima and saddles are r²SCAN+rVV10's.", "the path's start": "In115 3.80 12.59 14.40; O128 5.56 11.39 15.30; O130 3.14 11.97 16.38; H137 2.79 12.73 16.86; Ga138 4.91 11.44 17.11; C139 5.11 13.23 19.44; C140 5.61 13.06 18.01; H141 5.42 12.38 20.07; H142 5.49 14.14 19.92; H143 4.02 13.27 19.48; H144 5.30 13.93 17.40; H145 6.71 13.03 18.00; C147 4.86 9.63 17.87", "the saddle": "In115 3.75 12.60 14.42; O128 5.62 11.31 15.36; O130 3.09 11.95 16.32; H137 3.79 12.71 17.10; Ga138 4.66 11.14 16.95; C139 4.31 13.28 19.36; C140 4.83 13.18 17.93; H141 4.38 12.33 19.88; H142 4.84 14.03 19.95; H143 3.25 13.56 19.36; H144 4.80 14.14 17.40; H145 5.90 12.91 17.93; C147 5.09 9.64 18.11", "the path's end": "In115 3.73 12.59 14.44; O128 5.61 11.30 15.38; O130 3.01 11.75 16.22; H137 4.76 14.28 17.08; Ga138 4.48 11.03 16.84; C139 4.08 13.77 19.07; C140 5.18 13.99 18.05; H141 3.36 13.03 18.72; H142 4.48 13.43 20.03; H143 3.53 14.69 19.24; H144 5.87 14.77 18.37; H145 5.78 13.08 17.91; C147 5.23 10.09 18.37"}, "notes_on_the_results": {"doubts": ["Another proposed path, which might be lower, came to nothing in DFT. The path has a hump, at which no saddle was found."]}, "run_times": ["search for the lowest product with the learned potential PET-MAD and D3(BJ), 2 runs (152 to 160 atoms): 468 to 651 s each on 16 vCPUs (AMD EPYC, Intel Xeon).", "first guesses at the step's saddles with the learned potential PET-MAD and D3(BJ), 2 runs (152 to 160 atoms): 609 to 783 s each on 16 vCPUs (AMD EPYC, Intel Xeon).", "relaxations with a learned potential, and not DFT, 2 runs (144 to 152 atoms): 19 to 62 s each on one shared H100.", "checks of the proposed structures with the learned potential PET-MAD and D3(BJ), 3 runs (152 to 160 atoms): 47 to 299 s each on 8 vCPUs (AMD EPYC, Intel Xeon).", "r²SCAN+rVV10 relaxation in our DFT code, with the learned potential PET-MAD choosing the steps, 14 runs (138 to 152 atoms): 48 to 303 s each on 16 vCPUs (AMD EPYC, Intel Xeon).", "r²SCAN+rVV10 single point in our DFT code, with a search for lower electronic states, 18 runs (138 to 152 atoms): 74 to 384 s each on 16 vCPUs (AMD EPYC, AMD EPYC 9755, Intel Xeon, Intel Xeon 6975P-C).", "r²SCAN+rVV10 relaxation of a molecule in our DFT code, with the learned potential PET-MAD choosing the steps, 3 runs (8 to 22 atoms): 25 to 37 s each on 8 vCPUs (AMD EPYC, Intel Xeon).", "r²SCAN+rVV10 single point of a molecule in our DFT code, with a search for lower electronic states, 3 runs (8 to 22 atoms): 28 to 35 s each on 8 vCPUs (AMD EPYC, Intel Xeon).", "relaxations with the learned potential PET-MAD and D3(BJ), 2 runs (144 to 152 atoms): 148 to 191 s each on 16 vCPUs (AMD EPYC, Intel Xeon).", "search for the step's paths with the learned potential PET-MAD and D3(BJ) (152 atoms): 7,960 s on 16 vCPUs (AMD EPYC).", "searches for saddles and their ends with a learned potential, and not DFT, 3 runs (152 atoms): 33 to 316 s each on one shared H100.", "turning groups about their bonds, with no energies: 4 s on 4 vCPUs (Intel Xeon).", "r²SCAN+rVV10 search for saddles and their ends in our DFT code, with the learned potential PET-MAD choosing the steps (152 atoms): 8,787 s on 16 vCPUs (AMD EPYC).", "rev-vdW-DF2 single point in our DFT code, with a search for lower electronic states, 2 runs (144 to 152 atoms): 91 to 125 s each on 16 vCPUs (Intel Xeon).", "RPBE single point in our DFT code, with a search for lower electronic states, 2 runs (144 to 152 atoms): 68 to 88 s each on 16 vCPUs (AMD EPYC, Intel Xeon).", "HSE06-D3(BJ) single point in our DFT code, with a search for lower electronic states (144 atoms): 23 s on one H100.", "ωB97M-V single point in our DFT code, with a search for lower electronic states (144 atoms): 46 s on one H100.", "rev-vdW-DF2 single point of a molecule in our DFT code, with a search for lower electronic states (8 atoms): 14 s on 8 vCPUs (AMD EPYC).", "RPBE single point of a molecule in our DFT code, with a search for lower electronic states (8 atoms): 9 s on 8 vCPUs (AMD EPYC).", "HSE06-D3(BJ) single point of a molecule in our DFT code, with a search for lower electronic states (8 atoms): 16 s on 8 vCPUs (AMD EPYC).", "HSE06-D3(BJ) single point in our DFT code, with a search for lower electronic states (152 atoms): 643 s on 16 vCPUs (AMD EPYC).", "rev-vdW-DF2 single points on 3 structures in our DFT code, with a search for lower electronic states (152 atoms): 429 s on 16 vCPUs (AMD EPYC 9755).", "RPBE single points on 3 structures in our DFT code, with a search for lower electronic states (152 atoms): 220 s on 16 vCPUs (Intel Xeon 6975P-C).", "HSE06-D3(BJ) single points on 3 structures in our DFT code, with a search for lower electronic states (152 atoms): 59 s on one H100.", "r²SCAN+rVV10 force constants by finite differences in our DFT code, 4 runs (144 to 152 atoms): 1,005 to 2,636 s each on 16 vCPUs (AMD EPYC, AMD EPYC 9755, Intel Xeon).", "r²SCAN+rVV10 force constants by finite differences in our DFT code (8 atoms): 121 s on 8 vCPUs (AMD EPYC)."]}